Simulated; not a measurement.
{"formula": "RhPSe", "space_group": "P2_13", "property": "point defect", "of": {"defect": "Se vacancy"}, "method": {"name": "r²SCAN supercell at one k-point, searched from several starting structures in PBEsol, corrected for its size, and set against HSE06's band edges", "program": "VASP 6.6.1, with our DFT code for the band edges and the permittivity, and pydefect 0.10.1 for the correction", "known_error": "Seven anion vacancies' levels were 0.6 eV from measured ones on average; formation energies were 0.5 eV off for Schottky and Frenkel pairs, nearly all in halides, and a like calculation of neutral oxygen vacancies was 0.8 eV off."}, "notes": ["This method has missed carriers that trap themselves on low-spin Co in its oxides, so it may miss one on Rh here, and a level near a band edge may in truth be deeper.", "The remaining notes are on the crystal's structure and ground state.", "A real form can lie above another if it is made at high pressure or temperature. DFT can also misrank two forms, as r²SCAN puts rutile above anatase, and hcp Co above bcc.", "The gap in r²SCAN is typically 20 to 30% too narrow, by our tests."], "caution": "Some of these results are doubtful; see the notes after them.", "structure": {"cell": {"a": 5.826}, "sites": [["Rh", "4a", 0.0138, 0.0138, 0.0138], ["P", "4a", 0.6135, 0.6135, 0.6135], ["Se", "4a", 0.3847, 0.3847, 0.3847]], "relaxed_in": "r²SCAN", "starting_structure": "a calculated one from the Materials Project"}, "values": {"host_band_gap_eV": 1.85, "stable_charges": [2, 1, 0, -1], "further_charges_may_be_stable": true, "transition_levels": [{"charges": "+2/+1", "above_valence_band_eV": 0.58, "below_conduction_band_eV": 1.27}, {"charges": "+1/0", "above_valence_band_eV": 0.75, "below_conduction_band_eV": 1.1}, {"charges": "0/-1", "above_valence_band_eV": 1.49, "below_conduction_band_eV": 0.36}], "formation_energy_with_fermi_level_at_valence_band_top_eV": {"+2": 1.7, "+1": 2.27, "0": 3.02, "-1": 4.51}, "formation_energy_with_fermi_level_in_mid_gap_eV": 3.02, "growth_for_these_energies": {"favours_the_defect": "most", "chemical_potentials_from_elements_at_0_K_eV": {"Se": -0.63}, "in_equilibrium_with": ["solid RhP₂ from the Materials Project", "solid Rh₂P from the Materials Project"]}, "opposite_growth": {"chemical_potentials_from_elements_at_0_K_eV": {"Se": 0.0}, "in_equilibrium_with": ["elemental Se"], "adds_to_formation_energy_eV": 0.63}, "unpaired_electrons": {"+2": 0, "+1": 1, "0": 0, "-1": 1}, "capture_of_a_carrier": {"charge_before": 1, "captures": "electron", "zero_phonon_line_eV": 1.1, "relaxation_energy_eV": 0.22, "mean_phonon_energy_meV": 22, "huang_rhys_factor": 9.9, "classical_barrier_to_nonradiative_capture_eV": 0.86, "emission_peak_if_radiative_eV": 0.88, "emission_width_at_300_K_eV": 0.26}}, "ground_state": {"method": "r²SCAN", "program": "our DFT code", "energy_above_hull_meV_per_atom": 20, "magnetic_order": "none"}, "notes_on_the_results": {"notes": ["Charges from +2 to −2 were calculated, in a supercell of 48 atoms whose images lie 10.1 Å apart. There, at one mean-value k-point, away from Γ, VASP relaxed 14 defect structures with PBEsol, and then, with r²SCAN, the best at each charge that the defect held. A relaxation stops, often at its first step in the second functional, once it is predicted to gain under 4 meV more in the first or 8 meV in the second, and that gain is counted. One that runs out of steps may have up to 50 meV left. The size correction (after Kumagai and Oba) uses a static permittivity of 20.", "Aligned by the mean electrostatic potential, HSE06's valence-band top lies 0.29 eV below r²SCAN's, and its conduction-band bottom 0.18 eV above r²SCAN's, whose gap is 1.38 eV with the supercell's settings. Unless it is said below, a deep level stays put while those edges move, so its depth changes by that edge's shift.", "At a charge of −1 the electron has a wide orbital made of the band's own states, so that electron's energy is counted from the conduction-band bottom, and moves with it from r²SCAN to HSE06.", "At a charge of 0, its nearest P (at first 2.31 Å away) moves about 0.35 Å inwards, and its 3 nearest Rh (at first 2.51 Å away) move by under 0.05 Å on average. At a charge of −1, with one unpaired electron, its nearest P (at first 2.31 Å away) moves about 0.3 Å inwards, and its 3 nearest Rh (at first 2.51 Å away) move by under 0.05 Å on average. At a charge of +1, with one unpaired electron and 35% of the atoms' spin on one P, its nearest P (at first 2.31 Å away) moves about 0.05 Å inwards, and its 3 nearest Rh (at first 2.51 Å away) move about 0.05 Å outwards. At a charge of +2, its nearest P (at first 2.31 Å away) moves about 0.15 Å outwards, and its 3 nearest Rh (at first 2.51 Å away) move about 0.1 Å outwards.", "At a charge of +1 the defect can capture an electron from the conduction-band bottom, which frees 1.10 eV. The atoms then move, by 1.9 amu^½ Å in mass-weighted distance, and give 0.22 eV to phonons, so the emission peaks at 0.88 eV. By the forces that set off that motion, the phonons' mean energy is 22 meV, and so the Huang–Rhys factor is 9.9. That makes the band 0.17 eV wide at half its height in the cold, and 0.26 eV at 300 K. The two states' parabolas cross 0.86 eV up, which is the classical barrier to capture without light. Any error in HSE06's gap passes into these energies. Stiff modes rule the phonons' mean energy, so the Huang–Rhys factor is a lower bound. In our tests in GaN, this method's emission peaks were 0.15 to 0.9 eV too low.", "These further numbers aren't settled. A state at a charge of −2 isn't counted, since a carrier is too loosely held for this method to be trusted on its energy. If it is counted, then by r²SCAN's own states, at +2, +1, 0, −1 and −2, (−1/−2) lies 0.12 eV below the conduction-band bottom. A carrier in a wide orbital is counted from its band edge there, and moves with it from r²SCAN to HSE06. The energy of so spread an electron depends on the cell. At its one k-point, the perfect crystal's lowest empty level lies 0.02 eV above the conduction-band bottom.", "The charge +1 is stable by only 0.09 eV, which is within this method's error, so it may not be stable at all.", "The remaining notes are on the crystal's structure and ground state.", "The crystal lies 20 meV per atom above another structure of this formula, one from Alexandria in space group Pca2_1."]}, "run_times": {"this_property": ["Our DFT code, r²SCAN single point (12 atoms, 54 k-points): 7 s on 4 vCPUs (AMD EPYC).", "Our DFT code, HSE06 single point with band energies (12 atoms, 5×5×5 k-mesh, bands at 3 k-points): 1.7 min on 16 vCPUs (AMD EPYC).", "Our DFT code, r²SCAN single point with band energies (12 atoms, 5×5×5 k-mesh, bands at 4 k-points): 11 s on 4 vCPUs (AMD EPYC).", "Our DFT code, r²SCAN DFPT Γ-point phonons, permittivity and Born charges with their ground state (12 atoms, 5×5×5 k-mesh, further k-points of its own for the field's response): 39 s on 16 vCPUs (AMD EPYC).", "pydefect, finite-size charge corrections, 16 runs: 1 to 2 s each on 4 vCPUs (AMD EPYC), summing to 31 s.", "Its runs, timed or not, include those on the perfect crystal, and any on an element, but not those behind its hull of competing phases."]}}